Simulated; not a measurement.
{"formula": "BaCaGe2", "space_group": "Pnma", "property": "orbital make-up of the electronic states", "method": {"name": "r²SCAN, with Löwdin's projections of the states", "program": "our DFT code", "known_error": "In our tests on 61 crystals, our DFT code and VASP agreed within 0.05 eV on a centre and 1 point on a share nine times in ten, but another choice of orbitals often changes a share by 10 to 60% of itself, and typically moves a centre by 0.1 eV, or by 0.3 for an early metal's d and 0.7 for a metal's p."}, "notes": ["Our DFT code projects the states on free atoms' orbitals, made orthogonal by Löwdin's method, and our own script averages over energy, so counts and shares are approximate.", "A shell's centre is the mean energy of the middle 80% of its filled states, over all its element's atoms, and its marks are the means around their 10% and 90% points. Its count includes its share of the bonds, so a formally empty shell has one too.", "Energies are from the Fermi level, and states are counted down to −17 eV. A shell may have gaps between its marks, so its centre is a mean and needn't be a level. Weight in a distant band can pull a mark far out, and the centre too.", "Densities of states are of both spins, and are converged to about 5%, except beside narrow peaks and in dips. Those at the Fermi level are averaged over about 0.1 eV, so beside a steep edge they take in its tail.", "The rest of the states lies in shells that aren't named, such as most elements' outer s, or in no orbital, as between the atoms. Most metals' empty p shells aren't projected on, so their neighbours' counts and shares take in part of that weight.", "The empty d shells of Ba and Ca are projected on for the shares, and not for the counts.", "The d shells of Ba and Ca are wide enough to take in part of the neighbours' states, so their weight at the Fermi level can be too high.", "These states are calculated without spin–orbit coupling, which would split Ba 5p."], "structure": {"cell": {"a": 9.179, "b": 4.185, "c": 12.158}, "sites": [["Ba", "4c", 0.1173, 0.25, 0.1277], ["Ca", "4c", 0.0072, 0.25, 0.6211], ["Ge", "4c", 0.1837, 0.25, 0.8242], ["Ge", "4c", 0.2229, 0.25, 0.4289]], "relaxed_in": "r²SCAN", "starting_structure": "a calculated one from the Alexandria database"}, "values": {"filled_shells": {"Ba 5p": {"electrons_per_atom": 6.0, "centre_eV": -13.97, "lower_mark_eV": -14.2, "upper_mark_eV": -13.6}, "Ge 4s": {"electrons_per_atom": 1.6, "centre_eV": -8.28, "lower_mark_eV": -10.2, "upper_mark_eV": -5.1}, "Ge 4p": {"electrons_per_atom": 3.5, "centre_eV": -2.2, "lower_mark_eV": -6.0, "upper_mark_eV": -0.7}}, "states_at_the_fermi_level_per_eV_per_atom": 0.24, "mean_states_per_eV_per_atom_in_ranges_from_the_fermi_level": {"−1.5 to 0 eV": 0.45, "−0.3 to 0 eV": 0.37, "0 to 0.3 eV": 0.17, "0 to 1.5 eV": 0.49}, "shares_at_the_fermi_level_percent": {"Ge 4p": 33, "Ca 3d": 28, "Ba 5d": 27, "Ge 4s": 3, "the rest": 9}, "states_at_the_fermi_level_per_eV_per_atom_of_its_element": {"Ba 5d": 0.25, "Ca 3d": 0.27, "Ge 4s": 0.016, "Ge 4p": 0.15}}, "ground_state": {"method": "r²SCAN", "program": "our DFT code", "energy_above_hull_meV_per_atom": 46, "magnetic_order": "none"}, "notes_on_the_results": {"notes": ["Within 1.5 eV of the Fermi level the density of states, per eV and atom and averaged over about 0.1 eV, is highest (0.82) at the lower end of that range. Within 1.5 eV of the Fermi level it is lowest (0.15) at +0.15 eV."]}, "run_times": {"this_property": ["Our DFT code, r²SCAN single point with density of states, 2 runs (16 atoms, 108 k-points, 672-point k-mesh for the density of states): 39 to 80 s each on 16 vCPUs.", "Of these, the runs added for the analysis of the shells (methods run: r²SCAN) used 21 vCPU-minutes.", "Of these, the runs added for the analysis of the Fermi level (methods run: r²SCAN) used 10 vCPU-minutes.", "A calculation may also rest on runs that weren't added for it."]}}